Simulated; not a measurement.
{"formula": "TiFeP", "space_group": "Pnma", "property": "altermagnetism and spin splitting", "method": {"name": "r²SCAN", "program": "The DFT code and BoltzTraP2 26.3.1", "known_error": "Its classing of a given order agreed with a second analysis for all 137 antiferromagnets in our tests, and r²SCAN overstated the largest splitting by 40% in the one metal that we set against photoemission (Yang et al., arXiv:2405.12575)."}, "notes": ["A mean splitting is over a k-mesh with points where symmetry allows no splitting, which in our tests made it typically 5% too low, and can hide most of a small one.", "The search can miss an order that alternates from cell to cell, which would be no altermagnet. In our tests on 166 altermagnets that such a search had put below all other sorts of order, a missed one cut that lead by over 25% in a quarter of them, and lay below the altermagnet in two.", "The remaining notes are on the crystal's structure and ground state.", "r²SCAN puts the magnetic metals Cr, Fe and Co too low in energy beside many of their compounds, so one that has been made can seem unstable, most of all where that element is among its competing phases.", "r²SCAN can give a metal moments that are too large, or that the real one lacks, and can choose the wrong order."], "values": {"is_altermagnet": true, "largest_spin_moment_within_a_sphere_μB": 2.05, "wave_type": "d", "mean_splitting_in_the_top_1_eV_of_filled_states_eV": 0.076, "mean_splitting_in_the_bottom_1_eV_of_empty_states_eV": 0.046, "largest_splitting_in_those_filled_states_eV": 0.42, "largest_spin_polarisation_of_a_current_percent": 6, "is_clearly_below_other_sorts_of_order": null, "best_other_order_less_best_altermagnet_meV_per_magnetic_atom": 28}, "structure": {"cell": {"a": 6.114, "b": 3.433, "c": 7.189}, "sites": [["Ti", "4c", 0.0344, 0.25, 0.1692], ["Fe", "4c", 0.1355, 0.25, 0.5635], ["P", "4c", 0.2604, 0.25, 0.8689]], "relaxed_in": "r²SCAN", "starting_structure": "a calculated one from the Materials Project"}, "ground_state": {"method": "r²SCAN", "program": "dft", "energy_above_hull_meV_per_atom": 16, "magnetic_order": "antiferromagnetic"}, "notes_on_the_results": {"notes": ["In the calculated order, spins are parallel out to 3.43 Å, and opposed in all of the Fe–Fe pairs at 4.07 Å and in all at 4.22 Å. The real crystal's pattern can be another.", "It is an altermagnet, of d-wave type. No translation or inversion takes one spin's atoms to the other's, but a twofold screw rotation does. So the two spins' bands are split, with a sign that changes across two surfaces through Γ. Of the orders that were searched, the best that isn't an altermagnet lies 28 meV per Fe higher. That compares the best order of each sort on the structure and k-points of the search's rougher runs, and so leaves out what each gains by relaxing.", "The splittings leave out spin–orbit coupling, and are between each band and the same band of the other spin at its k-point. The largest splitting found in the top 1 eV of the filled states is 0.42 eV, between −1.12 and −0.70 eV from the Fermi level, at a point near k = (0.21, 0.32, 0.21). Bands are paired in order of energy, which understates a splitting where they cross. By BoltzTraP2, at 300 K and with one relaxation time for both spins, a current is polarised by up to 6%, one way along [3 0 2] and the other way along [3 0 −2]. Here k is in the reciprocal axes of the conventional cell.", "The remaining notes are on the crystal's structure and ground state.", "The crystal lies 16 meV per atom above another structure of this formula, one from the Materials Project in space group P-62m."]}, "run_times": {"this_property": ["BoltzTraP2, band interpolation and Boltzmann transport for one spin (12 atoms, 8 bands, 375 irreducible k-points): 3 s on 16 vCPUs (AMD EPYC)."]}}